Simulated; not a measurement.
{"formula": "NbMoTe4", "space_group": "C2/m", "property": "relaxed structure and formation energy", "method": {"name": "r²SCAN+rVV10", "program": "dft", "known_error": "On layered crystals in our tests, it missed measured formation enthalpies by 0.08 eV per atom and volumes by 1.9% on average. Its competing phases and elements may have used any of our builds. Put on one zero, their energies agreed within 0.13 meV per atom in nine of ten, but about one magnetic run in fifty ended in another state."}, "notes": ["A learned potential took the relaxation's first steps, and DFT finished it. No distortion of lower symmetry was looked for, except any that an order of spins or orbitals brings, so the crystal may be unstable against one.", "The values with spin–orbit coupling rest on a further run, with no atom moved and the spins started along c. All the others leave it out.", "The hull is built from a list of measured and predicted phases of these elements, in the same method. Most of those were relaxed by a learned potential and then loosely by DFT, which in a few left the potential's cell as it was.", "In our tests the cohesive energies of 22 transition metals missed by 0.4 eV per atom on average, and a compound carries its elements' errors in proportion.", "The states at the Fermi level are averaged over about 0.1 eV.", "A label such as Te1 counts that element's sites, in the structure's order.", "The formation energy is relative to bcc Nb, bcc Mo and trigonal Te."], "caution": "Some of these results are doubtful; see the notes after them.", "structure": {"cell": {"a": 14.328, "b": 3.635, "c": 6.287, "beta": 98.36}, "sites": [["Nb", "2a", 0, 0, 0], ["Mo", "2d", 0, 0.5, 0.5], ["Te", "4i", 0.1281, 0, 0.3783], ["Te", "4i", 0.3711, 0, 0.1284]], "relaxed_in": "r²SCAN+rVV10", "before_relaxation": {"source": "a calculated one from the Alexandria database", "space_group": "C2/m", "cell": {"a": 15.09, "b": 3.592, "c": 6.218, "beta": 97.91}, "sites": [["Nb", "2a", 0, 0, 0], ["Mo", "2d", 0, 0.5, 0.5], ["Te", "4i", 0.1228, 0, 0.3791], ["Te", "4i", 0.3745, 0, 0.1284]]}}, "values": {"formation_energy_eV_per_atom": -0.33, "energy_above_hull_meV_per_atom": 96, "cohesive_energy_eV_per_atom": 4.13, "band_gap_eV": 0.0, "states_at_fermi_level_per_eV_per_atom": 0.4, "unenhanced_sommerfeld_coefficient_mJ_per_K2_per_mol_of_atoms": 0.94, "density_g_per_cm3": 7.17, "volume_Å3_per_atom": 27.0, "magnetic_order": "antiferromagnetic", "kind_of_order_is_decided_in_this_method": true, "net_moment_μB_per_formula_unit": 0.0, "formation_energy_with_spin_orbit_eV_per_atom": -0.325, "band_gap_with_spin_orbit_eV": 0.0, "states_at_fermi_level_with_spin_orbit_per_eV_per_atom": 0.42, "dimensions_of_bonding": 2, "is_polar": false, "nearest_neighbours_Å": {"Mo–Te": 2.76, "Nb–Te": 2.78}, "neighbours": {"Nb": "6 Te (2 at 2.78 and 4 at 2.79 Å) [NbTe₆ octahedron, angles 81 to 99°]", "Mo": "6 Te (2 at 2.76 and 4 at 2.77 Å) [MoTe₆ octahedron, angles 81 to 99°]", "Te1": "2 Mo at 2.77 Å and 1 Nb at 2.78 Å", "Te2": "1 Mo at 2.76 Å and 2 Nb at 2.79 Å"}, "shortest_distances_of_other_pairs_Å": {"Nb–Mo": 3.63, "Nb–Nb": 3.64, "Mo–Mo": 3.64}, "lowest_mixture_of_other_formulas": [{"formula": "MoTe2", "space_group": "P6_3/mmc", "share_of_atoms": 0.5, "formation_energy_eV_per_atom": -0.306, "structure_is_from": "the Materials Project"}, {"formula": "NbTe2", "space_group": "C2/m", "share_of_atoms": 0.5, "formation_energy_eV_per_atom": -0.547, "structure_is_from": "the Materials Project"}], "energy_above_that_mixture_meV_per_atom": 96}, "notes_on_the_results": {"notes": ["Through its 6 Te, Nb shares edges with 2 Nb and 4 Mo. Through its 6 Te, Mo shares edges with 4 Nb and 2 Mo.", "The strongest bonds, judged by their lengths, form layers, and the shortest contact between those is Te–Te at 4.02 Å.", "Another structure of this formula, one built by analogy with a form of NbMoS₄, in space group Pm, lies 86 meV per atom below the crystal. That structure has a formation energy of −0.416 eV per atom and 26.1 Å³ per atom, and is listed with 6 atoms in its primitive cell. On its own mesh of k-points, that structure's gap is zero in r²SCAN+rVV10 (a full calculation may find another magnetic order, and a gap that differs by about 1 eV).", "Only some starts reach its moments, and DFT often gives such a metal moments that the real one lacks, so this one's may not be real."]}, "run_times": {"relaxation_and_ground_state": ["The learned potential PET-MAD, first guess at the structure, which DFT may not use (6 atoms): 14 s on 4 vCPUs (AMD EPYC).", "r²SCAN+rVV10 single point, 6 runs (6 atoms): from 13 s (200 k-points, light settings) to 30 s (200 k-points, spin-polarised, light settings) on 4 vCPUs (Intel Xeon), summing to 2.2 min.", "r²SCAN+rVV10 single point, 13 runs (spin-polarised, light settings): from 9 s (6 atoms, 240 k-points) to 33 s (24 atoms, 60 k-points) on 16 vCPUs (Intel Xeon), summing to 3.7 min.", "r²SCAN+rVV10 relaxation, 10 runs (spin-polarised): from 43 s (6 atoms, 240 k-points, 10 steps) to 2.1 min (12 atoms, 280 k-points, 5 steps) on 16 vCPUs (Intel Xeon), summing to 11 min.", "r²SCAN+rVV10 single point with band energies (12 atoms, 280 k-points, bands at 403 k-points, spin-polarised): 99 s on 16 vCPUs (Intel Xeon).", "r²SCAN+rVV10 single point with density of states (12 atoms, 60 k-points, 480-point k-mesh for the density of states, spin-polarised): 68 s on 16 vCPUs (Intel Xeon).", "r²SCAN+rVV10+SOC single point with density of states (12 atoms, 60 k-points, 480-point k-mesh for the density of states): 3.2 min on 16 vCPUs (Intel Xeon).", "Together these used 5.8 vCPU-hours."]}}